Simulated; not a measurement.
{"formula": "Cs2VF4", "space_group": "I4/mmm", "property": "electric field gradients and quadrupole couplings", "method": {"name": "r²SCAN+U (U = 1 eV on V)", "program": "dft", "known_error": "In our tests on 74 crystals, none a known magnet or with a U, 83 quadrupole couplings lay typically 10% from the measured ones, but small ones can be far off, and in four salts with nearly degenerate d orbitals Fe's Mössbauer splittings were mostly 1.6 to 3 times too large."}, "notes": ["The gradients are for atoms at rest. Vzz is the tensor's principal value of largest size. A coupling is the size of eQVzz/h, for the isotope's tabulated quadrupole moment Q (Stone, IAEA, INDC(NDS)-0833, 2021). A site's number counts its element's sites in the structure's order.", "The gradients are those of the magnetic state, whose order, uneven filling of the orbitals or slight distortion can give a site a gradient or an asymmetry that the structure's symmetry forbids. Where it makes a site's atoms differ, the largest is given. An NQR line leaves out the hyperfine field of that order, which would split it.", "The remaining notes are on the crystal's structure and ground state.", "In our tests on five chlorides and bromides, the gap in r²SCAN with a U was up to 1.5 eV too narrow. We have tested no fluoride, whose gap may be several eV too narrow.", "r²SCAN+U can choose the wrong magnetic order, or give one to a crystal that really has none."], "values": {"sites": {"Cs": {"Vzz_1e21_V_per_m2": 1.82, "asymmetry": 0.0, "isotope": "133Cs", "quadrupole_coupling_size_MHz": 0.151, "highest_NQR_line_MHz": 0.032}, "V": {"Vzz_1e21_V_per_m2": -2.77, "asymmetry": 0.0, "Vzz_axis": "along c (towards a neighbouring F)", "isotope": "51V", "quadrupole_coupling_size_MHz": 3.48, "highest_NQR_line_MHz": 0.746}, "F1": {"Vzz_1e21_V_per_m2": 7.52, "asymmetry": 0.03}, "F2": {"Vzz_1e21_V_per_m2": 4.36, "asymmetry": 0.0}}}, "structure": {"cell": {"a": 4.27, "c": 14.757}, "sites": [["Cs", "4e", 0, 0, 0.3514], ["V", "2a", 0, 0, 0], ["F", "4c", 0, 0.5, 0], ["F", "4e", 0, 0, 0.1411]], "relaxed_in": "r²SCAN+U (U = 1 eV on V)", "starting_structure": "a calculated one from the Alexandria database"}, "ground_state": {"method": "r²SCAN+U", "program": "dft", "energy_above_hull_meV_per_atom": 0, "magnetic_order": "antiferromagnetic"}, "notes_on_the_results": {"notes": ["By Löwdin's projections, V's d orbitals hold 3.47 electrons, and dxy + dx²−y² − (dxz + dyz)/2 − dz² is −0.04, with z along the axis of Vzz. These counts move charge from anions to cations, so they compare only between sites with like neighbours, and to about 0.03 electron. A positive imbalance makes Vzz more positive, but uneven p orbitals, which aren't counted, often outweigh it."]}, "run_times": {"this_property": ["r²SCAN+U single point with electric field gradients (14 atoms, 144 k-points, spin-polarised): 19 s on 16 vCPUs (Intel Xeon).", "r²SCAN+U single point (14 atoms, 144 k-points, spin-polarised): 12 s on 16 vCPUs (AMD EPYC).", "Together these used 8.3 vCPU-minutes."]}}